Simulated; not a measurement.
{"formula": "Rb3YU2Se6", "space_group": "C2/m", "property": "refractive index and optical absorption", "method": {"name": "r²SCAN+rVV10 by independent particles, moved to HSE06's gap, without excitons, local fields, phonons or spin–orbit coupling", "program": "dft", "known_error": "We have no test on magnets, and in our tests on 54 other crystals with direct gaps over 1.2 eV, it missed the refractive index measured below the gap by 3% on average."}, "notes": ["Spin–orbit coupling, which is left out, splits a partly filled f shell, and may change the gap and this spectrum markedly.", "The onsets share the error of HSE06's gap. We have no test on such magnets, and in our tests on four magnetic dioxides of actinides HSE06 missed the measured gap by 0.3 eV on average.", "The remaining notes are on the crystal's structure and ground state.", "A partly filled 5f shell has several states in r²SCAN, and a calculation can end in one that is up to 0.1 eV per atom above the lowest, with another gap and another ranking of the magnetic orders.", "The ground state's moments on uranium are the spins alone, without the orbital moments that spin–orbit coupling brings. The real moments on uranium, and their order, may be quite different, or they may vanish.", "r²SCAN puts the filled 5f levels of uranium too high and the empty ones too low, so the real gap may be much wider than r²SCAN's.", "r²SCAN+rVV10 can choose the wrong magnetic order, or give one to a crystal that really has none."], "caution": "Some of these results are doubtful; see the notes after them.", "values": {"refractive_index_at_long_wavelengths": 2.48, "electronic_permittivity": 6.17, "refractive_index_at_589_nm": 2.17, "refractive_index_at_589_nm_by_polarisation": {"at 35° from b": 2.08, "at 36° from a": 2.25, "at 29° from c": 2.22}, "birefringence_at_long_wavelengths": 0.464, "birefringence_at_589_nm": 0.17, "abbe_number": null, "onset_of_direct_absorption_at_1_per_μm_eV": 1.27, "onset_above_band_gap_eV": 0.0, "onset_of_direct_absorption_at_10_per_μm_eV": 1.47, "direct_absorption_at_589_nm_per_μm": 13, "efficiency_of_an_ideal_solar_cell_0.5_μm_thick_by_direct_absorption_percent": 32.6}, "structure": {"cell": {"a": 7.438, "b": 12.88, "c": 8.289, "beta": 107.41}, "sites": [["Rb", "2a", 0, 0, 0], ["Rb", "4g", 0, 0.3321, 0], ["Y", "2d", 0, 0.5, 0.5], ["U", "4h", 0, 0.1666, 0.5], ["Se", "4i", 0.2412, 0, 0.7017], ["Se", "8j", 0.2301, 0.337, 0.7012]], "relaxed_in": "r²SCAN+rVV10", "starting_structure": "a calculated one from the Alexandria database"}, "ground_state": {"method": "r²SCAN+rVV10", "program": "dft", "energy_above_hull_meV_per_atom": 3, "magnetic_order": "antiferromagnetic"}, "notes_on_the_results": {"notes": ["Every transition is moved up by 0.86 eV, which makes the least direct gap 1.26 eV, as in HSE06. That is also its band gap.", "The transition across r²SCAN+rVV10's least direct gap is weak: its Kane energy 2|p|²/m is 0.19 eV, as a mean over polarisations. Several states lie at each end, and the Kane energy is summed over those at one end. The first transition at that point whose mean Kane energy is 1 eV or more lies 2.57 eV higher.", "Some polarisation reaches 1 per μm at 1.26 eV, and at 1.38 eV all of them do, a spread of 0.12 eV. The first polarisation lies at 39° from a and the last nearly perpendicular to the ab plane, 85° apart.", "Up to 8 eV, the mean ε₂, smoothed by 0.1 eV, has peaks of 4.2 at 1.6 eV and 5.5 at 5.1 eV.", "Light of 589 nm lies above the direct gap, so the index there is the real part of a complex one, which we haven't tested and which can change fast with the wavelength. The mean index doesn't rise from 656 nm to 486, where it is 2.15 and 2.12, so it has no Abbe number.", "Sunlight (AM1.5G) offers 37.0 mA/cm² above the band gap of 1.26 eV, of which a film 500 nm thick on a mirror, with no reflection at its front, absorbs 36.6. With only the radiative loss of a perfect absorber with that gap, a film's efficiency would be 32.6%. That is as uncertain as the absorption near the edge.", "The shift exceeds the gap that it corrects, so the strength of the absorption near the edge is uncertain. Where that absorption is strong, the index is uncertain too, even at long wavelengths. In a magnet one shift for all transitions is crude, and those within an ion's own shell, which colour many such crystals, are missing. With uranium, spin–orbit coupling could lower the edge by anything from almost nothing to about 1.2 eV, and no value from this spectrum is corrected for that. If p, d or f levels of uranium form a band edge, spin–orbit coupling mixes them, which can brighten a weak or forbidden transition, though not one that parity forbids, and can shrink the spread between polarisations. r²SCAN+rVV10 misplaces the f levels of uranium, so the transitions from or to them are unreliable."]}, "run_times": {"this_property": ["HSE06 single point with band energies (24 atoms, 12 k-points, bands at 7 k-points, spin-polarised): 2.0 h on 32 vCPUs (Intel Xeon).", "PBEsol+U single point, 2 runs (24 atoms, 4 k-points, spin-polarised): 30 s to 17 min each on 4 vCPUs (Intel Xeon).", "PBEsol+U search for the lowest filling of the orbitals (24 atoms, 4 k-points, spin-polarised, light settings): 13 min on 4 vCPUs (Intel Xeon).", "HSE06 single point with band energies, with its SCF unconverged, 2 runs (24 atoms, 12 k-points, bands at 7 k-points, spin-polarised): 8.1 to 16 min each on 32 vCPUs (Intel Xeon).", "r²SCAN+rVV10 single point with independent-particle optics, with its SCF unconverged, 4 runs (24 atoms, 60 k-points, spin-polarised): from 13 min to 43 min (both of those: 1 k-point for the optics, 90 empty bands) on 16 vCPUs (Intel Xeon), summing to 1.8 h.", "r²SCAN+rVV10 single point with independent-particle optics, 2 runs (24 atoms, 60 k-points, spin-polarised): 23 min (1 k-point for the optics, 90 empty bands) and 1.7 h (189 empty bands, k·p interpolation between the k-points) on 32 vCPUs (Intel Xeon).", "Together these used 174 vCPU-hours."]}}